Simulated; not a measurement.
{"material": "amorphous Al₃₈Hf₃₇Zr₂₅ oxynitride with 42% N", "family": "amorphous high-κ oxides", "design": {"base": "Al", "second": "Hf", "second_percent": 37, "third": "Zr", "third_percent": 25, "fourth": null, "fourth_percent": 0, "nitrogen": 42}, "nominal_atomic_percent": {"Al": 15.23, "Hf": 14.82, "N": 25.17, "O": 34.76, "Zr": 10.02}, "method": "One cell of this glass, which learned potentials quenched from the melt and DFT then relaxed. One cell's values scatter about the glass's. Springs kept the hot anions from pairing. So fast a quench leaves more disorder than a real glass has, and the composition may really crystallise or unmix. VASP then calculated the cells in r²SCAN+rVV10 at one k-point, without spin. A cell counts as relaxed if no force is over 0.15 eV/Å. A learned potential proposes how the ions follow a strain or a field, and directions in which it slides are pinned. That can leave one cell's modulus a fifth too high. The moduli are Voigt's averages, an upper bound. Neighbours are counted within 1.32 times the cation's usual distance to its three nearest anions, and their means are over the cations. The mean bond length averages each kind of bond's median. The formation energy is from the elements' crystals and molecules, whose runs had their own cutoff and k-meshes, with no correction. The electrons' responses are plain r²SCAN's. The spectrum is of independent electrons on a finer mesh, with the empty bands raised by HSE06's shift. Tauc's line is fitted where α is 30,000 to 200,000 per cm, and no gap is given where it ends well below the cells' lowest transitions. The index is at 633 nm, from ε∞ in a finite field, with that spectrum's dispersion.", "check_against_measurements": {"summary": "Against measurements on dense films and bulk glasses of oxides and oxynitrides, this method's mean error, and its root-mean-square error in a change, were: density 1% low and 5% (45 cases); Young's modulus 18% low and 21% (29 cases); index 1% high and 3% (34 cases); dielectric constant κ 3% low and 37% (76 cases); Tauc gap 13% low and 23% (31 cases, and 1 with no value). Over amorphous materials of all sorts, they were 1% high and 2% for 50 bond lengths, and 1% high and 13% for 53 coordination numbers. No formation energy or thermal conductivity was compared.", "properties": {"density": {"bar": "met", "least_change_taken_as_resolved": "12%"}, "Young's modulus": {"bar": "missed, with an error in a change of 21% (23% among films), against a bar of 11% and 64% for predicting no change", "least_change_taken_as_resolved": "26%"}, "refractive index": {"bar": "missed, with an error in a change of 4.1% among films, against a bar of 3.5% and 19% for predicting no change", "least_change_taken_as_resolved": "7%"}, "dielectric constant κ": {"bar": "missed, with an error in a change of 37% (45% among films), against a bar of 15% and 90% for predicting no change", "least_change_taken_as_resolved": "57%"}, "Tauc gap": {"bar": "missed, with an error in a change of 23%, against a bar of 9% and 39% for predicting no change", "least_change_taken_as_resolved": "26%"}, "mean bond length": {"bar": "missed, with an error in a change of 2.7% among films, against a bar of 2% and 22% for predicting no change", "least_change_taken_as_resolved": "4%"}, "mean coordination number": {"bar": "missed, with an error in a change of 13% (15% among films), against a bar of 10% and 69% for predicting no change", "least_change_taken_as_resolved": "17%"}}}, "atoms_in_the_cell": {"Al": 15, "Hf": 15, "N": 25, "O": 35, "Zr": 10}, "density_g_per_cm3": 6.708, "youngs_modulus_gpa": 169.171, "mean_coordination": 5.425, "mean_bond_length_angstrom": 2.056, "formation_energy_ev_per_atom": -2.661, "bulk_modulus_gpa": 112.952, "shear_modulus_gpa": 67.648, "failures": [], "structure_from_the_learned_potential": {"cubic_cell_side_angstrom": 10.73, "positions_angstrom": {"Al": [[9.891, 9.003, 0.825], [7.679, 8.512, 8.873], [2.001, 3.088, 5.631], [8.544, 3.428, 4.366], [0.479, 6.018, 10.712], [5.544, 6.357, 10.411], [6.817, 10.63, 6.474], [1.129, 10.27, 3.297], [4.262, 2.509, 7.835], [1.93, 9.133, 0.045], [1.133, 4.373, 2.405], [9.607, 3.567, 0.276], [8.37, 5.949, 9.096], [1.107, 7.395, 2.586], [5.702, 5.191, 7.771]], "Hf": [[8.927, 9.057, 3.979], [4.613, 0.862, 10.492], [3.958, 8.838, 2.183], [7.776, 6.225, 5.248], [1.602, 8.613, 5.559], [3.747, 0.202, 5.017], [5.198, 7.89, 5.308], [3.593, 4.078, 10.378], [9.59, 0.564, 9.499], [1.703, 0.702, 8.07], [10.598, 8.282, 8.423], [5.611, 2.918, 5.08], [9.987, 0.614, 6.148], [4.707, 5.552, 2.416], [1.254, 1.506, 0.705]], "N": [[3.192, 2.225, 0.683], [4.771, 1.394, 3.639], [0.951, 1.98, 6.678], [9.474, 4.961, 4.026], [8.598, 7.863, 1.924], [0.908, 7.263, 7.009], [6.325, 1.435, 0.797], [9.839, 4.49, 7.15], [7.247, 4.535, 8.633], [5.089, 2.749, 9.483], [2.773, 9.49, 3.853], [8.869, 7.382, 8.017], [0.108, 9.938, 4.818], [7.145, 7.143, 10.074], [5.199, 9.886, 5.844], [4.471, 5.888, 8.988], [0.412, 10.33, 0.223], [8.521, 9.588, 10.248], [3.815, 0.68, 8.456], [0.259, 3.188, 1.332], [2.549, 8.537, 9.125], [2.901, 4.74, 1.764], [10.67, 10.251, 7.914], [0.583, 1.931, 9.443], [5.437, 4.744, 0.658]], "O": [[7.11, 8.08, 4.64], [8.348, 10.463, 2.622], [0.314, 5.96, 1.802], [6.096, 6.421, 6.463], [5.1, 7.384, 1.116], [0.136, 8.913, 2.481], [1.696, 1.107, 2.767], [1.706, 5.362, 9.632], [9.816, 5.13, 10.035], [5.319, 9.669, 9.989], [6.883, 5.785, 3.407], [8.679, 1.183, 7.745], [6.404, 1.64, 6.5], [8.247, 10.338, 5.484], [2.483, 10.175, 6.532], [7.196, 2.595, 3.626], [1.348, 6.946, 4.251], [5.005, 3.868, 6.854], [1.77, 4.651, 6.452], [9.25, 2.295, 5.424], [8.682, 2.416, 10.039], [3.64, 7.749, 6.636], [1.713, 3.547, 3.931], [2.783, 3.292, 8.499], [5.763, 9.679, 2.277], [6.671, 9.478, 7.818], [8.218, 4.244, 1.151], [0.097, 7.725, 10.465], [7.358, 4.134, 5.63], [3.551, 2.176, 5.853], [4.577, 4.098, 3.795], [3.198, 10.198, 0.805], [4.359, 7.261, 3.61], [9.476, 7.312, 5.068], [2.275, 7.856, 1.352]], "Zr": [[0.119, 5.713, 5.713], [6.647, 0.869, 2.642], [7.035, 8.721, 0.862], [4.412, 9.503, 8.153], [0.775, 3.666, 8.215], [8.212, 3.17, 7.326], [8.577, 5.808, 2.329], [2.722, 6.754, 8.207], [6.711, 3.254, 10.567], [3.322, 2.643, 2.733]]}}, "structure_relaxed_by_dft": {"cubic_cell_side_angstrom": 10.668, "positions_angstrom": {"Al": [[9.817, 8.95, 0.853], [7.688, 8.439, 8.848], [2.004, 3.142, 5.655], [8.496, 3.419, 4.398], [0.523, 5.954, 10.662], [5.526, 6.33, 10.35], [6.876, 10.665, 6.584], [1.148, 10.203, 3.319], [4.34, 2.45, 7.725], [1.889, 9.023, 0.044], [1.084, 4.31, 2.414], [9.606, 3.461, 0.153], [8.375, 5.907, 9.02], [1.079, 7.319, 2.572], [5.676, 5.221, 7.685]], "Hf": [[8.892, 8.997, 3.958], [4.621, 0.834, 10.448], [3.926, 8.797, 2.152], [7.715, 6.185, 5.15], [1.662, 8.538, 5.552], [3.762, 0.229, 5.046], [5.196, 7.91, 5.245], [3.549, 4.026, 10.324], [9.489, 0.541, 9.412], [1.767, 0.875, 8.026], [10.649, 8.311, 8.433], [5.569, 2.967, 5.042], [9.944, 0.578, 6.119], [4.628, 5.542, 2.406], [1.23, 1.441, 0.714]], "N": [[3.179, 2.179, 0.673], [4.766, 1.418, 3.629], [0.888, 2.022, 6.607], [9.386, 4.961, 4.018], [8.575, 7.781, 1.933], [0.894, 7.246, 6.957], [6.34, 1.444, 0.785], [9.756, 4.444, 7.089], [7.191, 4.555, 8.553], [5.058, 2.726, 9.411], [2.809, 9.458, 3.855], [8.933, 7.363, 8.033], [0.118, 9.868, 4.814], [7.156, 7.07, 10.049], [5.236, 9.868, 5.848], [4.465, 5.896, 8.913], [0.386, 10.241, 0.182], [8.47, 9.533, 10.213], [3.879, 0.631, 8.411], [0.215, 3.104, 1.365], [2.448, 8.42, 9.047], [2.84, 4.683, 1.724], [10.65, 10.291, 7.893], [0.484, 1.991, 9.442], [5.369, 4.725, 0.645]], "O": [[7.073, 8.026, 4.511], [8.335, 10.353, 2.5], [0.284, 5.881, 1.797], [6.087, 6.456, 6.409], [5.08, 7.346, 1.114], [0.158, 8.863, 2.481], [1.679, 1.106, 2.771], [1.76, 5.277, 9.583], [9.873, 5.028, 9.876], [5.277, 9.554, 9.992], [6.815, 5.701, 3.323], [8.398, 0.944, 7.648], [6.198, 1.703, 6.604], [8.155, 10.317, 5.372], [2.47, 10.166, 6.525], [7.17, 2.609, 3.608], [1.348, 6.895, 4.232], [4.904, 3.937, 6.792], [1.794, 4.706, 6.525], [9.093, 2.269, 5.496], [8.591, 2.471, 9.716], [3.596, 7.713, 6.538], [1.683, 3.571, 3.961], [2.713, 3.037, 8.414], [5.71, 9.671, 2.264], [6.636, 9.375, 7.813], [8.235, 4.194, 1.023], [0.119, 7.654, 10.459], [7.29, 4.128, 5.625], [3.522, 2.181, 5.849], [4.499, 4.106, 3.795], [3.127, 10.144, 0.777], [4.328, 7.237, 3.57], [9.408, 7.29, 5.094], [2.27, 7.773, 1.361]], "Zr": [[0.092, 5.704, 5.681], [6.664, 0.873, 2.634], [6.997, 8.676, 0.877], [4.408, 9.401, 8.115], [0.714, 3.738, 8.205], [8.127, 3.092, 7.351], [8.522, 5.734, 2.247], [2.71, 6.64, 8.087], [6.658, 3.281, 10.472], [3.298, 2.609, 2.723]]}}, "run_times": ["melt and quench on the learned potential PET-MAD-S 1.6 (with VASP's single points, to correct its pressure), 6 runs (100 to 102 atoms): 5,613 to 7,305 s each on 4 vCPUs (AMD EPYC).", "r²SCAN+rVV10 relaxation in VASP, 6 runs (100 to 102 atoms): 314 to 542 s each on 16 vCPUs (AMD EPYC, Intel Xeon).", "r²SCAN response to a field in VASP, 4 runs (100 to 102 atoms): 1,353 to 2,212 s each on 16 vCPUs (AMD EPYC).", "r²SCAN+rVV10 force constants in VASP, 4 runs (100 to 102 atoms): 500 to 868 s each on 16 vCPUs (AMD EPYC, Intel Xeon).", "r²SCAN+rVV10 elastic constants in VASP, 6 runs (100 to 102 atoms): 682 to 1,962 s each on 16 vCPUs (AMD EPYC, Intel Xeon).", "HSE06 levels in VASP, 4 runs (100 to 102 atoms): 152 to 227 s each on 16 vCPUs (AMD EPYC).", "r²SCAN optical spectrum in VASP, 4 runs (100 to 102 atoms): 497 to 1,060 s each on 16 vCPUs (AMD EPYC, Intel Xeon)."]}